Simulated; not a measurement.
{"formula": "SrNiPdSb2", "space_group": "P4/nmm", "property": "optical response and colour of a metal", "method": {"name": "r²SCAN", "program": "dft", "known_error": "In our tests on 21 metals, its reflectance near 633 nm missed the measured one by 4 percentage points in the median, but by 19 to 28 in copper, TiN and AuAl₂, and in an earlier test by 38 in VN."}, "notes": ["The spectrum is that of independent particles, without local fields or spin–orbit coupling. The free electrons' damping isn't calculated, but taken as 0.1 eV. The transitions between bands are smeared by 0.1 eV, and their lifetimes, which would smooth peaks and dips, are left out.", "A reflectance is a flat surface's at normal incidence, and the colour is that of its mirror reflection in daylight. They and ε are means over polarisations. The film is free-standing and has that mean ε, and the sunlight is AM1.5G. The sphere is far smaller than the wavelength, and a value for a range is a mean over photon energy. The dip is the lowest clear local minimum from 390 to 750 nm, and its place is only rough.", "The lowest plasmon is taken as the first energy at which ε₁ rises through zero with an ε₂ under 2, or under 5 if that zero is sharp. The strongest peak of energy loss can lie far higher. Over 8 eV ε₁ often grazes zero, so the plasmon can be many eV wide, and another zero could have counted. Its energy hasn't been tested against measurement."], "values": {"unscreened_plasma_energy_of_free_electrons_eV": 3.95, "least_unscreened_plasma_energy_over_polarisations_eV": 1.96, "polarisation_of_plasmon_and_onset": "across c", "lowest_plasmon_eV": 13.9, "interband_onset_eV": null, "reflectance_percent": {"450 nm": 30, "550 nm": 41, "633 nm": 48, "650 nm": 50}, "permittivity_at_633_nm": {"ε1": -2.8, "ε2": 7.3}, "dip_in_reflectance": {"wavelength_nm": 440, "reflectance_percent": 29}, "interband_ε2": {"0.5 eV": 67, "0.75 eV": 39, "1 eV": 26, "1.25 eV": 14, "1.5 eV": 11, "2 eV": 7.2, "3 eV": 6.9, "5 eV": 9.2}, "plasmonic_quality_−ε1/ε2_at_633_nm": 0.38, "colour_CIELAB": {"L*": 71, "a*": 1, "b*": 12, "C*": 13}, "sunlight_absorbed_by_an_opaque_piece_percent": 42, "daylight_through_a_10_nm_film_percent": 49, "width_of_hyperbolic_range_eV": 0.0, "absorption_of_a_small_sphere_in_water_um2_per_um3": {"400 to 700 nm": 27, "700 to 1350 nm": 8.2}, "mean_interband_ε2_from_800_to_2500_nm": 29}, "structure": {"origin_choice": 2, "cell": {"a": 4.549, "c": 10.745}, "sites": [["Sr", "2c", 0.25, 0.25, 0.2358], ["Ni", "2a", 0.75, 0.25, 0], ["Pd", "2c", 0.25, 0.25, 0.6387], ["Sb", "2b", 0.75, 0.25, 0.5], ["Sb", "2c", 0.25, 0.25, 0.8882]], "relaxed_in": "r²SCAN", "starting_structure": "a calculated one from the Open Quantum Materials Database"}, "ground_state": {"method": "r²SCAN", "program": "dft", "energy_above_hull_meV_per_atom": 31, "magnetic_order": "none"}, "notes_on_the_results": {"notes": ["The free electrons' plasma energy is 3.95 eV (4.6 across c and 2.0 along c). The plasmon is given for light polarised across c, where the crystal conducts best. That polarisation's ε₁ first rises through zero at 2.75 eV, but with an ε₂ of 5.5 that is too damped to count as a plasmon. The lowest zero that is sharp, or has little loss, is the plasmon at 13.90 eV.", "Up to 8 eV, the mean ε₂ of the transitions between bands has a local peak of 9.2 at 5.0 eV. For light polarised across c, the ε₂ of the transitions between bands is already over 1 at 0.3 eV, the lowest energy that is looked at, so no onset is given. A clear window, in which it stays under 1 just above the plasmon, is looked for only where the plasmon lies under 5 eV.", "At 633 nm, by axis, ε is −5.7 + 7.8i across c and 3.1 + 6.3i along c. Depending on the polarisation, it reflects 58% across c and 28% along c, a contrast of 30 points.", "Between 0.5 and 5 eV, a small sphere of it in water absorbs with its most prominent peak at 2.64 eV, where its cross-section for each volume is 34 μm² per μm³ and ε is −1.3 + 6.0i for the polarisation that absorbs most. By 5 eV that cross-section has risen further, to 46. The sphere's plasmon needs ε₁ near −3.5 and a small ε₂.", "From 1.81 eV to 2.74 eV, ε₁ is negative for one polarisation and positive for another, and that is the widest of several such stretches. But to count as hyperbolic it has to be larger in size than ε₂ in both, and no such range is 0.05 eV wide. Within that stretch it comes nearest at 2.04 eV, where ε is −4.7 + 7.6i across c and 3.8 + 7.2i along c."]}, "run_times": {"this_property": ["r²SCAN single point with independent-particle optics (10 atoms, 256 k-points, 128-point k-mesh for the optics, 171 bands, k·p interpolation between the k-points): 2.4 min on 4 vCPUs (AMD EPYC)."]}}